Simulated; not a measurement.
{"formula": "ErFe3(BO3)4", "space_group": "R32", "property": "lattice thermal conductivity", "of": {"temperature_K": 300}, "method": {"name": "harmonic phonons by finite displacements in r²SCAN+U", "program": "Our DFT code for the forces and phonopy 4.13 for the interpolation, with our own scripts for the force constants and sums", "known_error": "In our tests of r²SCAN, 11 of 136 crystals with a measured structure had an imaginary mode, and in 7 crystals whose lowest mode was at 20i to 73i cm⁻¹, VASP's lay within 9 cm⁻¹ of it."}, "notes": ["Wavevectors q are in the reciprocal axes of the conventional cell. After ≡ comes the shortest equivalent one.", "Our tests of these vibrations against measurement had no crystal with a partly filled 4f shell in the core.", "The remaining notes are on the crystal's structure and ground state.", "Er is calculated as trivalent, with its 4f electrons held in the core, so their moment and levels are left out. Its PAW file is pslibrary's, regenerated with an added f projector that was set by agreement with VASP.", "In our tests on oxides, the gap in r²SCAN with a U missed measured ones by 0.5 eV on average, and was about as often too wide as too narrow.", "r²SCAN+U can choose the wrong magnetic order, or give one to a crystal that really has none."], "structure": {"cell": {"a": 9.535, "c": 7.555}, "sites": [["Er", "3a", 0, 0, 0], ["Fe", "9d", 0.4525, 0, 0], ["B", "3b", 0, 0, 0.5], ["B", "9e", 0.5492, 0, 0.5], ["O", "9e", 0.1439, 0, 0.5], ["O", "9e", 0.4058, 0, 0.5], ["O", "18f", 0.0223, 0.8144, 0.1794]], "relaxed_in": "r²SCAN+U (U = 2.5 eV on Fe)", "starting_structure": "a measured one from the Crystallography Open Database"}, "values": {"conductivity_W_per_m_K": null}, "ground_state": {"method": "r²SCAN+U", "program": "our DFT code", "energy_above_hull_meV_per_atom": 23, "magnetic_order_without_4f_moments": "antiferromagnetic"}, "notes_on_the_results": {"notes": ["No conductivity was calculated, since the Boltzmann equation needs every phonon to be real.", "There are imaginary modes at 1 of the 4 wavevectors that were calculated. The lowest calculated mode is 30i cm⁻¹ at q = (0, 1/2, 1) ≡ (1/2, 1/2, 0). It has 80% of its kinetic energy on O and 14% on Fe. O moves furthest. So the crystal would distort at 0 K, unless zero-point motion prevents it. Heat can make such a structure stable, which harmonic phonons can't show. The interpolation between the waves goes down to 54i cm⁻¹, which may be its own error."]}, "run_times": {"this_property": ["Our DFT code, r²SCAN+U single point, 102 runs (spin-polarised): from 22 s (40 atoms, 4×4×4 k-mesh) to 3.2 min (80 atoms, 32 k-points) on 16 vCPUs, summing to 99 min.", "Our DFT code, PBEsol+U single point (40 atoms, 3×3×3 k-mesh, spin-polarised): 35 s on 4 vCPUs (AMD EPYC).", "Our DFT code, PBEsol+U single point (40 atoms, 108 k-points, spin-polarised): 22 s on 16 vCPUs (AMD EPYC).", "Our DFT code, PBEsol+U relaxation (40 atoms, 3×3×3 k-mesh, spin-polarised, 5 steps): 43 s on 16 vCPUs (AMD EPYC).", "Our DFT code, PBEsol+U single point with band energies, 2 runs (40 atoms, 108 k-points, spin-polarised): 62 s (bands at 43 k-points) and 62 s (bands at 28 k-points) on 16 vCPUs (AMD EPYC).", "Our DFT code, PBEsol+U DFPT permittivity and Born charges with their ground state (40 atoms, 50 k-points, 72-point k-mesh for the field's response in a reduced basis, spin-polarised): 9.2 min on 16 vCPUs (AMD EPYC).", "phonopy, phonon spectrum and thermal properties from given force constants (20 atoms): 8 s on 4 vCPUs (Intel Xeon).", "phonopy, phonon density of states from given force constants (20 atoms): 2 s on 4 vCPUs (AMD EPYC).", "Together these used 30 vCPU-hours."]}}